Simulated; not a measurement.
{"formula": "MoCr2Pt9", "space_group": "P4/mmm", "property": "electric field gradients and quadrupole couplings", "method": {"name": "r²SCAN", "program": "dft", "known_error": "These runs use the DFT code's usual PAW data, as the ground state did."}, "notes": ["The gradients are for atoms at rest. Vzz is the tensor's principal value of largest size. A coupling is the size of eQVzz/h, for the isotope's tabulated quadrupole moment Q (Stone, IAEA, INDC(NDS)-0833, 2021). A site's number counts its element's sites in the structure's order.", "Spin–orbit coupling is left out, which can move the gradients at and beside Pt. In our tests it moved some heavy elements' by next to nothing, and Bi's in Bi₂Se₃ by over half.", "The gradients are those of the magnetic state, whose order, uneven filling of the orbitals or slight distortion can give a site a gradient or an asymmetry that the structure's symmetry forbids. Where it makes a site's atoms differ, the largest is given. An NQR line leaves out the hyperfine field of that order, which would split it.", "The remaining notes are on the crystal's structure and ground state.", "r²SCAN puts the magnetic metals Cr, Fe and Co too low in energy beside many of their compounds, so one that has been made can seem unstable, most of all where that element is among its competing phases.", "r²SCAN can give a metal moments that are too large, or that the real one lacks, and can choose the wrong order."], "caution": "Some of these results are doubtful; see the notes after them.", "structure": {"cell": {"a": 3.913, "c": 11.76}, "sites": [["Mo", "1a", 0, 0, 0], ["Cr", "2g", 0, 0, 0.3385], ["Pt", "1c", 0.5, 0.5, 0], ["Pt", "2e", 0, 0.5, 0.5], ["Pt", "2h", 0.5, 0.5, 0.333], ["Pt", "4i", 0, 0.5, 0.1649]], "relaxed_in": "r²SCAN", "starting_structure": "a calculated one from the Alexandria database"}, "values": {"sites": {"Mo": {"Vzz_1e21_V_per_m2": -0.33, "asymmetry": 0.0, "isotope": "95Mo", "quadrupole_coupling_size_MHz": 0.174, "highest_NQR_line_MHz": 0.052}, "Cr": {"Vzz_1e21_V_per_m2": -0.66, "asymmetry": 0.0, "isotope": "53Cr", "quadrupole_coupling_size_MHz": 2.41, "highest_NQR_line_MHz": 1.21}, "Pt1": {"Vzz_1e21_V_per_m2": -3.16, "asymmetry": 0.0, "Vzz_axis": "along c"}, "Pt2": {"Vzz_1e21_V_per_m2": -5.09, "asymmetry": 0.42, "Vzz_axis": "at right angles to c"}, "Pt3": {"Vzz_1e21_V_per_m2": -3.36, "asymmetry": 0.0, "Vzz_axis": "along c"}, "Pt4": {"Vzz_1e21_V_per_m2": -3.26, "asymmetry": 0.05, "Vzz_axis": "at right angles to c"}}}, "ground_state": {"method": "r²SCAN", "program": "dft", "energy_above_hull_meV_per_atom": 19, "magnetic_order": "ferromagnetic"}, "notes_on_the_results": {"notes": ["At Pt1, a coarser mesh of k-points changes the gradient by 10%.", "At Pt3, a coarser mesh of k-points changes the gradient by 6%.", "At Pt4, a coarser mesh of k-points changes the gradient by 6%.", "By Löwdin's projections in the DFT code, Pt2's d orbitals hold 8.97 electrons, and dxy + dx²−y² − (dxz + dyz)/2 − dz² is +0.05, with z along the axis of Vzz; Pt3's d orbitals hold 8.97 electrons, and dxy + dx²−y² − (dxz + dyz)/2 − dz² is +0.06, with z along the axis of Vzz; Pt4's d orbitals hold 8.93 electrons, and dxy + dx²−y² − (dxz + dyz)/2 − dz² is +0.01, with z along the axis of Vzz. These counts move charge from anions to cations, so they compare only between sites with like neighbours, and to about 0.03 electron. A positive imbalance makes Vzz more positive, but uneven p orbitals, which aren't counted, often outweigh it.", "The gradient at Pt1, Pt2, Pt3 and Pt4 is what is left of large parts that cancel.", "At Mo and Cr, a coarser mesh of k-points may change the gradient by up to a quarter, or by 0.04 × 10²¹ V/m² where it is small.", "We haven't compared a gradient at Pt1, Pt2, Pt3 and Pt4 with measurement, so the known error doesn't cover it."]}, "run_times": {"this_property": ["r²SCAN single point with electric field gradients (12 atoms, 1,024 k-points, spin-polarised): 85 s on 16 vCPUs (Intel Xeon).", "r²SCAN single point with electric field gradients on a coarser k-mesh as a check (12 atoms, 486 k-points, spin-polarised): 2.4 min on 4 vCPUs (Intel Xeon).", "r²SCAN single point (12 atoms, 648 k-points, spin-polarised): 28 s on 16 vCPUs (AMD EPYC).", "Together these used 40 vCPU-minutes."]}}